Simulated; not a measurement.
{"formula": "NaAgHg2Cl6", "space_group": "C2/c", "property": "electric field gradients and quadrupole couplings", "method": {"name": "r²SCAN+rVV10", "program": "dft", "known_error": "These runs use's own PAW data, which differ from the ground state's."}, "notes": ["The gradients are for atoms at rest. Vzz is the tensor's principal value of largest size. A coupling is the size of eQVzz/h, for the isotope's tabulated quadrupole moment Q (Stone, IAEA, INDC(NDS)-0833, 2021). A site's number counts its element's sites in the structure's order.", "Spin–orbit coupling is left out, which can move the gradients at and beside Hg. In our tests it moved some heavy elements' by next to nothing, and Bi's in Bi₂Se₃ by over half.", "We haven't compared a gradient at Hg with measurement, so the known error doesn't cover it.", "The remaining notes are on the crystal's structure and ground state.", "r²SCAN+rVV10 puts Cu's and Ag's filled d levels too high, so such a compound's gap is typically 1 to 2 eV too narrow, and can close."], "structure": {"cell": {"a": 13.58, "b": 11.06, "c": 6.906, "beta": 94.46}, "sites": [["Na", "4e", 0, 0.2033, 0.25], ["Ag", "4e", 0, 0.5929, 0.25], ["Hg", "8f", 0.2279, 0.115, 0.7481], ["Cl", "8f", 0.1042, 0.4076, 0.1032], ["Cl", "8f", 0.1234, 0.2652, 0.5759], ["Cl", "8f", 0.1517, 0.0822, 0.096]], "relaxed_in": "r²SCAN+rVV10", "starting_structure": "a calculated one from the Alexandria database"}, "values": {"sites": {"Na": {"Vzz_1e21_V_per_m2": -0.43, "asymmetry": 0.7, "isotope": "23Na", "quadrupole_coupling_size_MHz": 1.07, "highest_NQR_line_MHz": 0.578}, "Ag": {"Vzz_1e21_V_per_m2": 3.71, "asymmetry": 0.45}, "Hg": {"Vzz_1e21_V_per_m2": -25.7, "asymmetry": 0.74, "Vzz_axis": "at 22° to its shortest bond (to Cl)", "isotope": "201Hg", "quadrupole_coupling_size_MHz": 241, "highest_NQR_line_MHz": 131}, "Cl1": {"Vzz_1e21_V_per_m2": 17.0, "asymmetry": 0.25, "isotope": "35Cl", "quadrupole_coupling_size_MHz": 33.7, "highest_NQR_line_MHz": 17.0}, "Cl2": {"Vzz_1e21_V_per_m2": 16.3, "asymmetry": 0.31, "isotope": "35Cl", "quadrupole_coupling_size_MHz": 32.2, "highest_NQR_line_MHz": 16.4}, "Cl3": {"Vzz_1e21_V_per_m2": -10.4, "asymmetry": 0.79, "isotope": "35Cl", "quadrupole_coupling_size_MHz": 20.5, "highest_NQR_line_MHz": 11.2}}}, "ground_state": {"method": "r²SCAN+rVV10", "program": "dft", "energy_above_hull_meV_per_atom": 40, "magnetic_order": "none"}, "run_times": {"this_property": ["r²SCAN+rVV10 single point with electric field gradients (20 atoms, 90 k-points): 34 s on 4 vCPUs (Intel Xeon)."]}}